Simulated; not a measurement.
{"formula": "YCrTeO6", "space_group": "P-31c", "property": "lattice thermal conductivity", "of": {"temperature_K": 600}, "method": {"name": "the phonons' Boltzmann equation with three-phonon, four-phonon and isotope scattering but none by spins, and wave-like tunnelling between branches, on forces from r²SCAN+U", "program": "The DFT code, phono3py 4.13 and FourPhonon 1.3, with our own scripts for the force constants", "known_error": "In our test of r²SCAN near 300 K on 44 crystals that are bonded in three dimensions, it lay typically 13% above single crystals' measured values and 50% above polycrystals', and one in ten was off by a factor of 2. None of those was a metal or a magnet, or held hydrogen."}, "notes": ["The crystal is taken as perfectly ordered, and any mixing of its elements on one kind of site, as in a solid solution, would usually lower the conductivity, and greatly if their masses differ widely.", "The conductivity is a mean over directions, for the perfect lattice as it is at 0 K, whether or not that survives to this temperature.", "The force constants were fitted to the forces in 40 randomly displaced supercells, with Born charges found by perturbation theory with PBEsol+U, on the crystal as relaxed in that, with a U of 2.8 eV on Cr.", "The strongest bonds set the cubic forces' share, which says little of a loosely held atom.", "The carriers' medians are weighted by the heat that each mode carries, and that of the free path needn't be the product of the other two. These medians follow whichever modes still carry the heat, so more scattering can raise them.", "Branches are counted from the lowest at each wavevector.", "The phonons' mesh has 405 wavevectors, and a listed mode's share of the heat is that of all its equivalent wavevectors together. The modes nearest Γ also stand for the longer waves that the mesh misses, so their shares, and those of the lowest frequencies, depend on the mesh.", "Tunnelling between branches is in the conductivity, and is left out of the shares of the heat and of the medians.", "The grains' walls are taken to scatter every phonon. The values by axis within one grain have the bulk crystal's tunnelling.", "The heat capacity and the diffusivity too are the vibrations' alone.", "Wavevectors q are in the reciprocal axes of the conventional cell.", "The values leave out spin–orbit coupling.", "The remaining notes are on the crystal's structure and ground state.", "In our tests on oxides, the gap in r²SCAN with a U missed measured ones by 0.5 eV on average, and was about as often too wide as too narrow.", "r²SCAN+U can choose the wrong magnetic order, or give one to a crystal that really has none."], "caution": "The crystal's structure or ground state is in some doubt; see the notes after the results.", "structure": {"cell": {"a": 5.121, "c": 9.728}, "sites": [["Y", "2b", 0, 0, 0], ["Cr", "2c", "1/3", "2/3", 0.25], ["Te", "2d", "2/3", "1/3", 0.25], ["O", "12i", 0.009, 0.3655, 0.6403]], "relaxed_in": "r²SCAN+U (U = 1 eV on Cr)", "starting_structure": "a calculated one from the Materials Project"}, "values": {"conductivity_W_per_m_K": 6.1, "conductivity_by_axis_W_per_m_K": {"a": 6.8, "b": 6.8, "c": 4.6}, "isotopically_pure_conductivity_W_per_m_K": 6.1, "conductivity_in_100_nm_grains_W_per_m_K": 4.5, "conductivity_by_axis_within_one_100_nm_grain_W_per_m_K": {"a": 5.1, "b": 5.1, "c": 3.5}, "frequency_below_which_heat_is_carried_in_100_nm_grains_cm-1": {"50%": 94, "90%": 267}, "percent_of_heat_by_the_lowest_three_branches_in_100_nm_grains": 57, "lattice_thermal_diffusivity_mm2_per_s": 2.0, "isochoric_heat_capacity_MJ_per_m3_K": 3.08, "heat_carriers": {"median_free_path_nm": 23, "median_speed_km_per_s": 3.3, "median_lifetime_ps": 6.2, "percent_of_heat_capacity_that_carries_half_the_heat": 1.2}, "frequency_below_which_heat_is_carried_cm-1": {"50%": 78, "90%": 218}, "percent_of_heat_by_frequency_cm-1": {"0 to 50": 17, "50 to 100": 48, "100 to 150": 19, "150 to 200": 5, "200 to 250": 3, "250 to 300": 2, "300 to 350": 3, "over 350": 4}, "percent_of_heat_by_branch": {"1": 22, "2": 19, "3": 25, "4": 7, "5": 8, "6": 3, "7 to 54": 17}, "modes_that_carry_the_most_heat": [{"branch": 3, "at": "q = (1/9, 0, 0)", "equivalent_wavevectors": 6, "frequency_cm-1": 62, "speed_km_per_s": 7.2, "lifetime_ps": 20, "percent_of_heat": 9.7}, {"branch": 3, "at": "q = (1/9, 0, 1/5)", "equivalent_wavevectors": 12, "frequency_cm-1": 75, "speed_km_per_s": 6.7, "lifetime_ps": 8.3, "percent_of_heat": 5.5}, {"branch": 1, "at": "q = (1/9, 0, 1/5)", "equivalent_wavevectors": 12, "frequency_cm-1": 38, "speed_km_per_s": 3.4, "lifetime_ps": 29, "percent_of_heat": 5.2}, {"branch": 2, "at": "q = (1/9, 0, 1/5)", "equivalent_wavevectors": 12, "frequency_cm-1": 41, "speed_km_per_s": 4.0, "lifetime_ps": 13, "percent_of_heat": 3.1}, {"branch": 1, "at": "q = (1/9, 0, 0)", "equivalent_wavevectors": 6, "frequency_cm-1": 28, "speed_km_per_s": 3.3, "lifetime_ps": 29, "percent_of_heat": 2.9}, {"branch": 3, "at": "q = (0, 0, 1/5)", "equivalent_wavevectors": 2, "frequency_cm-1": 41, "speed_km_per_s": 5.8, "lifetime_ps": 28, "percent_of_heat": 2.5}, {"branch": 2, "at": "q = (1/9, 0, 0)", "equivalent_wavevectors": 6, "frequency_cm-1": 36, "speed_km_per_s": 4.3, "lifetime_ps": 11, "percent_of_heat": 1.9}, {"branch": 5, "at": "q = (1/9, 0, 2/5)", "equivalent_wavevectors": 12, "frequency_cm-1": 99, "speed_km_per_s": 5.4, "lifetime_ps": 5.2, "percent_of_heat": 1.9}], "heat_capacity_weighted_anharmonic_linewidth_percent_of_frequency": 1.8, "cubic_forces_at_classical_thermal_displacements_percent_of_harmonic": 19, "four_phonon_percent_of_heat_carrying_phonons_scattering": 6, "tunnelling_percent_of_conductivity": 7}, "ground_state": {"method": "r²SCAN+U", "program": "dft", "energy_above_hull_meV_per_atom": 0, "magnetic_order": "antiferromagnetic"}, "notes_on_the_results": {"notes": ["The forces are those of the antiferromagnetic state that was calculated, at 0 K. Its spins then have less symmetry than the crystal, so the fit averages the force constants over their domains, and misses the harmonic forces by 0.9%. Heat that the spins carry is left out, and so is their scattering of phonons. That scattering would lower the lattice's part, above all where the spins are disordered. In our test at 300 K, MnF₂, MnO and MnTe, and NiO and Fe₂O₃ with a U, came out at 0.7 to 1.4 times their measured conductivities, but Cr₂O₃ at 3.4 times.", "The conductivity would be 6% higher without four-phonon scattering, and 1% higher in the relaxation-time approximation.", "Our own correction for the longest sound waves, which phono3py's mesh samples poorly, gives 13% of the conductivity.", "Tunnelling isn't calculated again for the mean values without four-phonon scattering, with one isotope of each element and in grains, but is held at 0.44 W/(m K).", "By the fitted force constants, the lowest optical mode at Γ is 107 cm⁻¹, moving the atoms mostly perpendicular to c, with 48% of its kinetic energy on Te, 32% on O and 19% on Cr; and the lowest mode of the waves that double the cell, at A, is 65 cm⁻¹, moving the atoms mostly perpendicular to c, with 36% of its kinetic energy on Te, 26% on O, 23% on Y and 15% on Cr.", "A separate calculation of its harmonic spectrum, by frozen waves, found no imaginary mode at its own wavevectors.", "The remaining notes are on the crystal's structure and ground state.", "Learned potentials relaxed some other structures of this formula and put them higher, and DFT didn't calculate them, so one may still be lower."]}, "run_times": {"this_property": ["Drawing of randomly displaced supercells: 4 s on 4 vCPUs (Intel Xeon).", "r²SCAN+U single point, 44 runs (spin-polarised): from 29 s (108 atoms, 4 k-points) to 2.5 min (180 atoms, 4 k-points) on 16 vCPUs (AMD EPYC), summing to 46 min.", "PBEsol+U single point (36 atoms, 24 k-points, spin-polarised): 25 s on 4 vCPUs (AMD EPYC).", "PBEsol+U single point (36 atoms, 90 k-points, spin-polarised): 29 s on 16 vCPUs (AMD EPYC).", "PBEsol+U relaxation (36 atoms, 24 k-points, spin-polarised, 5 steps): 14 s on 16 vCPUs (Intel Xeon).", "PBEsol+U single point with band energies, 3 runs (36 atoms, 90 k-points, spin-polarised): from 24 s (bands at 16 k-points) to 44 s (bands at 47 k-points) on 16 vCPUs (AMD EPYC), summing to 97 s.", "PBEsol+U DFPT permittivity and Born charges with their ground state (36 atoms, 45 k-points, 96-point k-mesh for the field's response in a reduced basis, spin-polarised): 10 min on 16 vCPUs (AMD EPYC).", "phono3py and FourPhonon, phonon Boltzmann transport with three-phonon scattering and randomly sampled four-phonon processes, after a fit of force constants to given forces (18 atoms, 405 three-phonon q-points): 3.9 min on 16 vCPUs (AMD EPYC).", "Together these used 17 vCPU-hours."]}}